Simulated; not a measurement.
{"formula": "Ta6Mo5Fe", "space_group": "Immm", "property": "Bader charges", "method": {"name": "r²SCAN, with Bader's analysis of the density", "program": "our DFT code", "known_error": "In our tests on over 100 crystals, our DFT code's and VASP's mean charges of an element differed by 0.01 e in the median, and by about 0.3 e at most, in perchlorates, where our DFT code's match a calculation with all the electrons."}, "notes": ["Sites are numbered by element in the order of the structure's list, and are given only where an element's atoms differ by 0.05 e or more.", "A Bader charge is not an oxidation state: in a salt it's usually smaller, and in an alloy it also counts how the atoms share the space.", "Our own script averages the atoms' charges, and gives any maximum of the density on a bond between two like atoms of a non-metal or metalloid to those atoms.", "Electrons between the atoms, as in an electride, count as an atom's unless the density has a maximum there.", "The values leave out spin–orbit coupling.", "The remaining notes are on the crystal's structure and ground state.", "r²SCAN puts the magnetic metals Cr, Fe and Co too low in energy beside many of their compounds, so one that has been made can seem unstable, most of all where that element is among its competing phases.", "r²SCAN can give a metal moments that are too large, or that the real one lacks, and can choose the wrong order."], "caution": "The crystal's structure or ground state is in some doubt; see the notes after the results.", "values": {"mean_charges_e": {"Ta": 0.61, "Mo": -0.6, "Fe": -0.71}, "charges_of_unlike_sites_e": {"Mo1": -0.64, "Mo2": -0.55, "Mo3": -0.62}, "mean_basin_volumes_Å3": {"Ta": 15.4, "Mo": 17.7, "Fe": 14.9}}, "structure": {"cell": {"a": 4.514, "b": 6.388, "c": 13.555}, "sites": [["Ta", "4g", 0, 0.2522, 0], ["Ta", "8l", 0, 0.2489, 0.3347], ["Mo", "2b", 0, 0.5, 0.5], ["Mo", "4i", 0, 0, 0.1666], ["Mo", "4j", 0.5, 0, 0.3352], ["Fe", "2c", 0.5, 0.5, 0]], "relaxed_in": "r²SCAN", "starting_structure": "a calculated one from the Alexandria database"}, "ground_state": {"method": "r²SCAN", "program": "our DFT code", "energy_above_hull_meV_per_atom": 25, "magnetic_order": "antiferromagnetic", "kind_of_order_is_decided_in_this_method": false}, "notes_on_the_results": {"notes": ["The remaining notes are on the crystal's structure and ground state.", "The magnetic order is undecided, since the lowest states are too close to rank with confidence.", "A non-collinear magnetic order, of which none was calculated, is likely to be lower."]}, "run_times": {"this_property": ["Our DFT code, r²SCAN single point with Bader charges (24 atoms, 240 k-points, spin-polarised): 2.1 min on 16 vCPUs (AMD EPYC)."]}}